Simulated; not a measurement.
{"material": "amorphous Ga₀.₈Ba₀.₂O₁.₄ on InAs", "family": "amorphous insulators on silicon, germanium and other cubic channels", "design": {"channel": "InAs", "host": "Ga", "guest": "Ba", "share": 0.2, "nitrogen": 0}, "what": "one cell of amorphous Ga₀.₈Ba₀.₂O₁.₄", "formula": "Ba10Ga40O70", "method": "Quenched from the melt with the learned potential PET-MAD, which also gave the vibrations, and relaxed with its cell in r²SCAN (our DFT code). The gap with vibrations is from one snapshot, so its difference from the gap at rest is noisy. A gap is at Γ. It passes over one filled level for every 20 anions, and up to as many empty ones that are spread over fewer than ten atoms. The optical permittivity is from r²SCAN in VASP.", "check_against_measurements": {"summary": "This method failed its check, against internal photoemission from one group on 12 channels and photoemission from seven groups on silicon. Between channels, a change in the insulator's conduction edge over the channel's valence edge was 0.68 eV off (root mean square), where 0.5 was allowed and predicting no change gives 0.70. A change of insulator was 0.69 eV off for electrons, against 0.64, and 0.87 for holes, against 0.92. Without silica, both were about twice as far off as predicting no change. Against internal photoemission, the conduction edges of insulators other than silica lay 0.5 eV too low on silicon, on average, and 0.5 eV too high on germanium. Barriers for holes were 0.7 eV too high on average, and Al₂O₃'s and HfO₂'s on silicon 0.9 to 2.3 eV too high. Nine of the alloy channels weren't compared, SiGe among them. The channel's gap, which the barrier for electrons subtracts, is unchecked, as are the density, the permittivity and the bonds.", "properties": {}}, "caveats": ["By our own rule, a cell is partly crystallised if its cations' strongest Bragg peak is over half a perfect crystal's. Glassy ones have 0.15 to 0.4 of it, and some lie between.", "The hybrid's gaps of these glasses can miss those of real films by about 2 eV either way. Silica's is 9.9 eV against a measured 8.9 (Afanas'ev and Stesmans, 2000)."], "quench_ps": 14.4, "partly_crystallised": false, "density_g_cm3": 4.958, "optical_permittivity_zz": 3.267, "gap_ev": {"r2scan": 2.986, "hse06": 4.1, "dielectric_dependent_pbe0": 5.382, "dielectric_dependent_pbe0_with_vibrations": 5.254}, "cations": {"Ba": {"anions_around": 6.7, "median_bond_angstrom": 2.77}, "Ga": {"anions_around": 4.15, "median_bond_angstrom": 1.858}}, "largest_force_left_ev_angstrom": 0.058, "structure_from_learned_potential": {"lattice_angstrom": [[12.078, 0.0, 0.0], [0.0, 12.078, 0.0], [0.0, 0.0, 12.078]], "sites_fractional": [["O", 0.4435, 0.6444, 0.9561], ["O", 0.1905, 0.1904, 0.5489], ["Ga", 0.7459, 0.5471, 0.2996], ["O", 0.3179, 0.6158, 0.643], ["O", 0.4311, 0.3849, 0.8906], ["Ga", 0.6711, 0.1023, 0.7954], ["Ba", 0.2364, 0.9714, 0.3646], ["O", 0.898, 0.4969, 0.2743], ["O", 0.4463, 0.1337, 0.9439], ["Ga", 0.9191, 0.024, 0.4296], ["O", 0.5917, 0.6148, 0.2695], ["O", 0.602, 0.2744, 0.0375], ["Ga", 0.7246, 0.1756, 0.0476], ["O", 0.6948, 0.522, 0.4435], ["Ba", 0.4378, 0.1534, 0.1595], ["O", 0.1552, 0.9871, 0.9499], ["Ba", 0.5958, 0.0224, 0.5268], ["O", 0.3092, 0.9826, 0.7747], ["O", 0.2697, 0.2223, 0.8261], ["Ga", 0.4673, 0.2995, 0.3913], ["Ba", 0.2751, 0.3947, 0.6673], ["Ga", 0.2757, 0.3339, 0.9297], ["Ga", 0.5256, 0.5161, 0.9039], ["Ga", 0.5194, 0.2601, 0.9018], ["Ga", 0.1001, 0.0858, 0.6095], ["O", 0.2105, 0.3964, 0.3097], ["O", 0.1089, 0.5342, 0.1511], ["O", 0.8429, 0.7448, 0.8857], ["Ga", 0.9857, 0.0279, 0.2017], ["O", 0.0944, 0.9243, 0.1926], ["Ga", 0.99, 0.3102, 0.8052], ["O", 0.484, 0.7626, 0.1698], ["O", 0.0486, 0.6097, 0.7567], ["Ga", 0.0789, 0.617, 0.4219], ["O", 0.8518, 0.5822, 0.6693], ["Ga", 0.3116, 0.5083, 0.318], ["Ga", 0.0215, 0.8406, 0.5653], ["O", 0.0772, 0.0798, 0.7552], ["O", 0.392, 0.0362, 0.5583], ["O", 0.9388, 0.097, 0.0784], ["Ga", 0.3378, 0.1708, 0.5154], ["Ga", 0.5501, 0.5719, 0.4145], ["Ga", 0.0788, 0.5303, 0.8886], ["Ga", 0.9821, 0.2365, 0.0432], ["O", 0.4764, 0.343, 0.2433], ["Ga", 0.4653, 0.6205, 0.1113], ["O", 0.7142, 0.4187, 0.2146], ["O", 0.0586, 0.2359, 0.9176], ["O", 0.6339, 0.8908, 0.3087], ["O", 0.6062, 0.2389, 0.7818], ["Ga", 0.7448, 0.2289, 0.4019], ["O", 0.0201, 0.3217, 0.1639], ["Ga", 0.4002, 0.8574, 0.093], ["Ga", 0.201, 0.089, 0.8425], ["Ga", 0.8241, 0.7043, 0.0328], ["O", 0.9377, 0.7395, 0.1283], ["O", 0.5407, 0.5772, 0.7554], ["O", 0.8588, 0.2484, 0.7676], ["O", 0.957, 0.1105, 0.5536], ["O", 0.1031, 0.7145, 0.5413], ["Ga", 0.639, 0.7617, 0.2243], ["Ba", 0.7591, 0.7194, 0.5239], ["O", 0.1242, 0.9489, 0.5531], ["Ga", 0.1914, 0.9287, 0.0817], ["O", 0.7428, 0.0851, 0.9292], ["O", 0.6761, 0.1056, 0.172], ["O", 0.2588, 0.7835, 0.0755], ["O", 0.7731, 0.0661, 0.4023], ["O", 0.257, 0.3133, 0.0768], ["O", 0.8642, 0.9354, 0.2342], ["Ga", 0.2593, 0.6969, 0.5302], ["O", 0.2038, 0.4512, 0.8667], ["O", 0.6846, 0.471, 0.8868], ["O", 0.2335, 0.6155, 0.4006], ["Ga", 0.2072, 0.6392, 0.0956], ["Ba", 0.2774, 0.7477, 0.8487], ["O", 0.5653, 0.9926, 0.7757], ["O", 0.544, 0.6757, 0.5256], ["Ba", 0.9313, 0.9856, 0.8773], ["O", 0.4394, 0.8883, 0.9524], ["O", 0.926, 0.8197, 0.6807], ["O", 0.0458, 0.3743, 0.6792], ["O", 0.8545, 0.2531, 0.3042], ["Ga", 0.5832, 0.3851, 0.1487], ["Ga", 0.7268, 0.0003, 0.264], ["Ba", 0.0363, 0.2995, 0.4201], ["O", 0.4309, 0.4795, 0.4082], ["Ga", 0.8601, 0.3621, 0.2032], ["Ba", 0.6084, 0.7863, 0.8697], ["Ga", 0.4647, 0.6628, 0.6546], ["Ga", 0.3577, 0.9139, 0.639], ["O", 0.4185, 0.2963, 0.542], ["O", 0.5475, 0.5032, 0.0646], ["O", 0.7551, 0.061, 0.6739], ["Ga", 0.1617, 0.3854, 0.1671], ["Ga", 0.8109, 0.4457, 0.9614], ["O", 0.8322, 0.3042, 0.0482], ["O", 0.0189, 0.6878, 0.3068], ["Ga", 0.9093, 0.794, 0.2779], ["O", 0.7991, 0.2809, 0.535], ["O", 0.9495, 0.4413, 0.8878], ["O", 0.447, 0.807, 0.708], ["O", 0.9244, 0.8684, 0.4422], ["O", 0.5974, 0.2171, 0.4126], ["Ba", 0.6834, 0.4142, 0.6715], ["Ga", 0.9153, 0.6917, 0.7632], ["O", 0.3286, 0.5759, 0.1744], ["O", 0.3654, 0.1706, 0.3648], ["O", 0.0259, 0.0816, 0.3383], ["Ga", 0.8441, 0.1779, 0.6359], ["O", 0.8561, 0.5544, 0.0597], ["O", 0.3182, 0.8315, 0.5152], ["Ga", 0.9887, 0.5113, 0.6446], ["Ga", 0.4401, 0.0103, 0.859], ["Ga", 0.9702, 0.5939, 0.178], ["O", 0.6914, 0.7587, 0.0778], ["O", 0.1273, 0.6494, 0.9664], ["O", 0.3232, 0.9729, 0.1549], ["O", 0.0219, 0.5031, 0.4973], ["O", 0.7811, 0.7064, 0.3033]]}, "structure_after_r2scan": {"lattice_angstrom": [[12.052, 0.12, -0.026], [0.12, 12.005, 0.139], [-0.026, 0.139, 12.229]], "sites_fractional": [["O", 0.4334, 0.6384, 0.9478], ["O", 0.1887, 0.2016, 0.5505], ["Ga", 0.7464, 0.5398, 0.3014], ["O", 0.3161, 0.6106, 0.6422], ["O", 0.4363, 0.3801, 0.8971], ["Ga", 0.6797, 0.0964, 0.8138], ["Ba", 0.2348, 0.9667, 0.3632], ["O", 0.9001, 0.4883, 0.2732], ["O", 0.4544, 0.1296, 0.9512], ["Ga", 0.9123, 0.027, 0.443], ["O", 0.5942, 0.6104, 0.2749], ["O", 0.6104, 0.27, 0.0432], ["Ga", 0.7372, 0.1695, 0.0619], ["O", 0.6996, 0.5178, 0.4455], ["Ba", 0.4529, 0.1422, 0.1685], ["O", 0.1599, 0.9874, 0.9447], ["Ba", 0.5815, 0.1148, 0.5787], ["O", 0.3151, 0.9911, 0.7666], ["O", 0.2742, 0.2224, 0.8295], ["Ga", 0.4563, 0.3057, 0.3769], ["Ba", 0.2765, 0.3878, 0.669], ["Ga", 0.2834, 0.3312, 0.9326], ["Ga", 0.526, 0.5122, 0.9026], ["Ga", 0.5289, 0.2555, 0.9093], ["Ga", 0.0987, 0.0948, 0.6084], ["O", 0.2106, 0.401, 0.3062], ["O", 0.1066, 0.528, 0.1384], ["O", 0.8337, 0.7355, 0.8774], ["Ga", 0.9803, 0.0282, 0.213], ["O", 0.0909, 0.927, 0.1888], ["Ga", 0.991, 0.3146, 0.805], ["O", 0.4836, 0.7546, 0.1579], ["O", 0.0529, 0.6083, 0.7551], ["Ga", 0.0795, 0.6241, 0.418], ["O", 0.8607, 0.6057, 0.6548], ["Ga", 0.3107, 0.5124, 0.3123], ["Ga", 0.0314, 0.8491, 0.58], ["O", 0.077, 0.0947, 0.7525], ["O", 0.3901, 0.0356, 0.5443], ["O", 0.9288, 0.1014, 0.0921], ["Ga", 0.3291, 0.1717, 0.5028], ["Ga", 0.552, 0.5635, 0.4166], ["Ga", 0.0824, 0.5287, 0.8861], ["Ga", 0.9851, 0.2353, 0.0476], ["O", 0.4623, 0.3482, 0.227], ["Ga", 0.4564, 0.6161, 0.0987], ["O", 0.7113, 0.4101, 0.2219], ["O", 0.0472, 0.2261, 0.9171], ["O", 0.6324, 0.8741, 0.3042], ["O", 0.6065, 0.2314, 0.7833], ["Ga", 0.7347, 0.2225, 0.3966], ["O", 0.0246, 0.3135, 0.1692], ["Ga", 0.3947, 0.8544, 0.0882], ["Ga", 0.2026, 0.0913, 0.8375], ["Ga", 0.821, 0.698, 0.0228], ["O", 0.9401, 0.7322, 0.1115], ["O", 0.541, 0.574, 0.7571], ["O", 0.8552, 0.2771, 0.755], ["O", 0.9545, 0.1274, 0.5532], ["O", 0.104, 0.7206, 0.5344], ["Ga", 0.6362, 0.7522, 0.2147], ["Ba", 0.7427, 0.7428, 0.4992], ["O", 0.135, 0.9571, 0.561], ["Ga", 0.1891, 0.9335, 0.0806], ["O", 0.7528, 0.0845, 0.943], ["O", 0.6823, 0.0982, 0.1816], ["O", 0.2524, 0.7848, 0.0716], ["O", 0.7624, 0.0593, 0.411], ["O", 0.2537, 0.3044, 0.0751], ["O", 0.8654, 0.9289, 0.2491], ["Ga", 0.2603, 0.6944, 0.5282], ["O", 0.2067, 0.4464, 0.8664], ["O", 0.686, 0.4658, 0.8868], ["O", 0.2357, 0.6189, 0.3972], ["Ga", 0.2009, 0.64, 0.0886], ["Ba", 0.2668, 0.7594, 0.8425], ["O", 0.5708, 0.9924, 0.7866], ["O", 0.5396, 0.6619, 0.5279], ["Ba", 0.9391, 0.9862, 0.877], ["O", 0.4311, 0.8852, 0.9481], ["O", 0.9745, 0.8343, 0.7173], ["O", 0.0501, 0.3814, 0.6821], ["O", 0.8559, 0.2506, 0.3166], ["Ga", 0.5825, 0.3841, 0.1476], ["Ga", 0.7223, 0.9897, 0.2786], ["Ba", 0.0419, 0.3052, 0.4137], ["O", 0.4314, 0.473, 0.4009], ["Ga", 0.8591, 0.3544, 0.2072], ["Ba", 0.602, 0.7811, 0.8673], ["Ga", 0.4614, 0.6586, 0.6559], ["Ga", 0.3603, 0.9152, 0.6306], ["O", 0.4248, 0.2842, 0.5351], ["O", 0.5551, 0.5072, 0.0619], ["O", 0.7767, 0.0581, 0.7041], ["Ga", 0.165, 0.3808, 0.1657], ["Ga", 0.8122, 0.4418, 0.9627], ["O", 0.8353, 0.3048, 0.0553], ["O", 0.0207, 0.6849, 0.2953], ["Ga", 0.9079, 0.7832, 0.251], ["O", 0.7518, 0.2573, 0.5436], ["O", 0.9523, 0.4422, 0.8922], ["O", 0.444, 0.8042, 0.7061], ["O", 0.9166, 0.8782, 0.4819], ["O", 0.5871, 0.2199, 0.3799], ["Ba", 0.699, 0.432, 0.6731], ["Ga", 0.9225, 0.6989, 0.7616], ["O", 0.3237, 0.5768, 0.1688], ["O", 0.3484, 0.1818, 0.3546], ["O", 0.0224, 0.0731, 0.3487], ["Ga", 0.8421, 0.1813, 0.6435], ["O", 0.8504, 0.5485, 0.0618], ["O", 0.3193, 0.8287, 0.5135], ["Ga", 0.9958, 0.5213, 0.6399], ["Ga", 0.4397, 0.0125, 0.8609], ["Ga", 0.9676, 0.5828, 0.1716], ["O", 0.692, 0.7576, 0.072], ["O", 0.1263, 0.6506, 0.9589], ["O", 0.3222, 0.9715, 0.1527], ["O", 0.03, 0.5065, 0.4953], ["O", 0.7856, 0.6978, 0.2907]]}, "run_times": ["r²SCAN and HSE06 on the channel's crystal in our DFT code (8 atoms): 52 s on 16 vCPUs (AMD EPYC).", "melt, quench and vibrations of the glass with PET-MAD, 6 runs (120 atoms): 3,152 to 3,788 s each on 4 vCPUs (AMD EPYC).", "r²SCAN relaxation of the glass in our DFT code, 6 runs (120 atoms): 149 to 359 s each on 16 vCPUs (AMD EPYC, Intel Xeon).", "levels of the glass in our DFT code, once with HSE06 and twice with dielectric-dependent PBE0, 6 runs (120 atoms): 638 to 906 s each on 16 vCPUs (AMD EPYC, Intel Xeon).", "melt and quench of the insulator on the channel with PET-MAD, 10 runs (268 atoms): 581 to 1,419 s each on 16 vCPUs (AMD EPYC, Intel Xeon).", "r²SCAN relaxation of the stack in our DFT code, 10 runs (268 atoms): 473 to 859 s each on 16 vCPUs (Intel Xeon)."]}